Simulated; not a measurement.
{"formula": "Hf4GeC2", "space_group": "Cmcm", "property": "relaxed structure and formation energy", "method": {"name": "r²SCAN", "program": "dft", "known_error": "On alloys and other crystals with few anions or none in our tests, it missed measured formation enthalpies by 0.05 eV per atom and volumes by 1.5% on average. Its competing phases and elements may have used any of our builds. Put on one zero, their energies agreed within 0.13 meV per atom in nine of ten, but about one magnetic run in fifty ended in another state."}, "notes": ["A learned potential took the relaxation's first steps, and DFT finished it. No distortion of lower symmetry was looked for, except any that an order of spins or orbitals brings, so the crystal may be unstable against one.", "The values with spin–orbit coupling rest on a further run, with no atom moved. All the others leave it out.", "The hull is built from a list of measured and predicted phases of these elements, in the same method. Most of those were relaxed by a learned potential and then loosely by DFT, which in a few left the potential's cell as it was.", "In our tests the cohesive energies of 22 transition metals missed by 0.4 eV per atom on average, and a compound carries its elements' errors in proportion.", "The states at the Fermi level are averaged over about 0.1 eV.", "A label such as Hf1 counts that element's sites, in the structure's order.", "Our list of phases has no other structure of this formula, so none was compared."], "structure": {"cell": {"a": 3.397, "b": 11.133, "c": 11.566}, "sites": [["Hf", "4a", 0, 0, 0], ["Hf", "4c", 0, 0.4245, 0.25], ["Hf", "8f", 0, 0.2628, 0.6081], ["Ge", "4c", 0, 0.1082, 0.25], ["C", "8f", 0, 0.3643, 0.061]], "relaxed_in": "r²SCAN", "before_relaxation": {"source": "a calculated one from the Alexandria database", "space_group": "Cmcm", "cell": {"a": 3.394, "b": 11.193, "c": 11.638}, "sites": [["Hf", "4a", 0, 0, 0], ["Hf", "4c", 0, 0.4232, 0.25], ["Hf", "8f", 0, 0.2624, 0.6075], ["Ge", "4c", 0, 0.1084, 0.25], ["C", "8f", 0, 0.3646, 0.0609]]}}, "values": {"formation_energy_eV_per_atom": -0.898, "energy_above_hull_meV_per_atom": 43, "cohesive_energy_eV_per_atom": 7.26, "band_gap_eV": 0.0, "states_at_fermi_level_per_eV_per_atom": 0.33, "unenhanced_sommerfeld_coefficient_mJ_per_K2_per_mol_of_atoms": 0.78, "density_g_per_cm3": 12.31, "volume_Å3_per_atom": 15.62, "magnetic_order": "none", "formation_energy_with_spin_orbit_eV_per_atom": -0.9, "band_gap_with_spin_orbit_eV": 0.0, "states_at_fermi_level_with_spin_orbit_per_eV_per_atom": 0.34, "dimensions_of_bonding": 3, "is_polar": false, "nearest_neighbours_Å": {"Hf–C": 2.26, "Hf–Ge": 2.66}, "neighbours": {"Hf1": "4 C at 2.38 Å, 2 Ge at 3.13 Å and 12 Hf at 3.18 to 3.46 Å", "Hf2": "2 C at 2.29 Å (146° apart), 2 Ge at 2.66 Å and 10 Hf (4 at 3.15, 2 at 3.40 and 4 at 3.46 Å)", "Hf3": "3 C (1 at 2.26 and 2 at 2.28 Å), 2 Ge at 2.76 Å and 10 Hf at 3.04 to 3.40 Å", "Ge": "8 Hf (2 at 2.66, 4 at 2.76 and 2 at 3.13 Å)", "C": "6 Hf at 2.26 to 2.38 Å [CHf₆ octahedron, angles 84 to 96°]"}, "shortest_distances_of_other_pairs_Å": {"Ge–Ge": 3.4}, "lowest_mixture_of_other_formulas": [{"formula": "Hf6GeC4", "space_group": "Cmcm", "share_of_atoms": 0.786, "formation_energy_eV_per_atom": -1.002, "structure_is_by_analogy": true}, {"formula": "Hf2Ge", "space_group": "I4/mcm", "share_of_atoms": 0.214, "formation_energy_eV_per_atom": -0.718, "structure_is_from": "the Materials Project"}], "energy_above_that_mixture_meV_per_atom": 43}, "notes_on_the_results": {"notes": ["Through its 4 C, Hf1 shares edges with 4 Hf, and corners with 12 Hf (Hf–C–Hf 93 to 176°). Through its 2 C, Hf2 shares corners with 10 Hf (Hf–C–Hf 87 to 167°). Through its 3 C, Hf3 shares edges with 3 Hf, and corners with 9 Hf (Hf–C–Hf 87 to 176°). That count leaves out Ge.", "The formation energy is relative to hcp Hf, diamond Ge and graphite.", "No lower state came from starting with parallel spins."]}, "run_times": {"relaxation_and_ground_state": ["The learned potential PET-MAD, first guess at the structure, which DFT may not use (14 atoms): 16 s on 4 vCPUs (AMD EPYC).", "r²SCAN single point, 2 runs (14 atoms): 24 s (48 k-points, spin-polarised) and 30 s (225 k-points, light settings) on 4 vCPUs.", "r²SCAN single point, 3 runs (14 atoms): from 9 s (225 k-points, spin-polarised, light settings) to 16 s (450 k-points) on 16 vCPUs, summing to 40 s.", "r²SCAN relaxation (14 atoms, 192 k-points, 5 steps): 9 s on 16 vCPUs (AMD EPYC).", "r²SCAN single point with band energies (14 atoms, 192 k-points, bands at 206 k-points): 28 s on 16 vCPUs (Intel Xeon).", "r²SCAN single point with density of states (14 atoms, 96 k-points, 768-point k-mesh for the density of states): 15 s on 16 vCPUs (Intel Xeon).", "r²SCAN+SOC single point with density of states (14 atoms, 96 k-points, 768-point k-mesh for the density of states): 49 s on 16 vCPUs (AMD EPYC).", "Together these used 42 vCPU-minutes."]}}